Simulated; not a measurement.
{"formula": "Ni2GeSi", "space_group": "P2_1/m", "property": "Raman spectrum", "method": {"name": "harmonic modes at Γ, from force constants by perturbation theory in r²SCAN", "program": "The DFT code, with our own scripts for the modes and their symmetries", "known_error": "In our tests on 8 metals, half of 23 measured Raman lines were met within 2.1%, but three were 13 to 15% off."}, "notes": ["Only a few kinds of bond are examined in naming a mode's motion, so it may also stretch others.", "The lines' areas aren't calculated.", "The k-points can move a metal's low modes far: in our tests a denser mesh raised one by half in one metal, and made a large imaginary one real in another."], "caution": "Some of these results are doubtful; see the notes after them.", "values": {"lines_allowed_by_symmetry": 12, "strongest_line_cm-1": null, "strongest_line_percent_of_area": null, "strongest_line_efficiency_1e-9_per_cm_per_sr": null, "total_efficiency_1e-9_per_cm_per_sr": null, "lines": [{"frequency_cm-1": 127, "symmetry": "Bg", "kinetic_energy_and_motion": "Ni 50%, Ge 42%"}, {"frequency_cm-1": 162, "symmetry": "Ag", "kinetic_energy_and_motion": "Ge 73%, Ni 26%"}, {"frequency_cm-1": 172, "symmetry": "Ag", "kinetic_energy_and_motion": "Ge 53%, Ni 41%"}, {"frequency_cm-1": 181, "symmetry": "Bg", "kinetic_energy_and_motion": "Ni 79%"}, {"frequency_cm-1": 202, "symmetry": "Ag", "kinetic_energy_and_motion": "Ni 91%"}, {"frequency_cm-1": 232, "symmetry": "Bg", "kinetic_energy_and_motion": "Ni 52%, Ge 43%; stretches Ni–Ge"}, {"frequency_cm-1": 237, "symmetry": "Ag", "kinetic_energy_and_motion": "Ni 77%; stretches Ni–Ge"}, {"frequency_cm-1": 243, "symmetry": "Ag", "kinetic_energy_and_motion": "Ni 87%; stretches Ni–Ge"}, {"frequency_cm-1": 268, "symmetry": "Ag", "kinetic_energy_and_motion": "Ni 48%, Ge 46%; stretches Ni–Ge"}, {"frequency_cm-1": 318, "symmetry": "Ag", "kinetic_energy_and_motion": "Si 80%, Ni 18%; stretches Ni–Si"}, {"frequency_cm-1": 322, "symmetry": "Bg", "kinetic_energy_and_motion": "Si 80%, Ni 19%; stretches Ni–Si"}, {"frequency_cm-1": 389, "symmetry": "Ag", "kinetic_energy_and_motion": "Si 87%; stretches Ni–Si"}], "optical_modes_by_where_symmetry_allows_them": {"Raman": "8Ag + 4Bg", "infrared": "3Au + 6Bu"}}, "structure": {"cell": {"a": 5.214, "b": 3.381, "c": 5.72, "beta": 90.08}, "sites": [["Ni", "2e", 0.001, 0.25, 0.2977], ["Ni", "2e", 0.5109, 0.25, 0.1806], ["Ge", "2e", 0.6874, 0.25, 0.588], ["Si", "2e", 0.1834, 0.25, 0.9211]], "relaxed_in": "r²SCAN", "starting_structure": "an ordered model of a disordered alloy, made by putting other elements into a structure from the Materials Project or the Crystallography Open Database and relaxing it with the learned potential PET-OMat"}, "ground_state": {"method": "r²SCAN", "program": "dft", "energy_above_hull_meV_per_atom": 33, "magnetic_order": "none"}, "notes_on_the_results": {"notes": ["In r²SCAN the crystal has no gap, so any laser would be in resonance.", "A separate calculation of its harmonic spectrum, by frozen waves, found no imaginary mode at its own wavevectors."]}, "run_times": {"this_property": ["r²SCAN DFPT Γ-point phonons with their ground state (8 atoms, 840 k-points): 19 min on 16 vCPUs (AMD EPYC)."]}}